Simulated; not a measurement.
{"formula": "Cs4AgCa3F12", "space_group": "Im-3m", "property": "refractive index and optical absorption", "method": {"name": "r²SCAN by independent particles, moved to HSE06's gap, without excitons, local fields, phonons or spin–orbit coupling", "program": "dft", "known_error": "We have no test on magnets, and in our tests on 54 other crystals with direct gaps over 1.2 eV, it missed the refractive index measured below the gap by 3% on average."}, "notes": ["The onsets share the error of HSE06's gap. We have no test on such magnets, and in our tests on 44 magnetic insulators of 3d metals HSE06 missed the measured gap by 0.7 eV on average.", "The remaining notes are on the crystal's structure and ground state.", "r²SCAN can choose the wrong magnetic order, or give one to a crystal that really has none."], "caution": "Some of these results are doubtful; see the notes after them.", "values": {"refractive_index_at_long_wavelengths": 1.54, "electronic_permittivity": 2.38, "refractive_index_at_589_nm": 1.58, "abbe_number": null, "onset_of_direct_absorption_at_1_per_μm_eV": 2.43, "onset_above_band_gap_eV": 0.05, "onset_of_direct_absorption_at_10_per_μm_eV": 5.91, "direct_absorption_at_589_nm_per_μm": 0, "efficiency_of_an_ideal_solar_cell_0.5_μm_thick_by_direct_absorption_percent": 5.0}, "structure": {"cell": {"a": 9.007}, "sites": [["Cs", "8c", 0.25, 0.25, 0.25], ["Ag", "2a", 0, 0, 0], ["Ca", "6b", 0, 0.5, 0.5], ["F", "12d", 0.25, 0, 0.5], ["F", "12e", 0.2485, 0, 0]], "relaxed_in": "r²SCAN", "starting_structure": "a calculated one from the Alexandria database"}, "ground_state": {"method": "r²SCAN", "program": "dft", "energy_above_hull_meV_per_atom": 24, "magnetic_order": "antiferromagnetic"}, "notes_on_the_results": {"notes": ["Every transition is moved up by 1.76 eV, which makes the least direct gap 2.43 eV, as in HSE06. The band gap in HSE06 is 2.39 eV, and without phonons nothing is absorbed between the two. The calculated cell, of 40 atoms, is nearly 8 copies of a smaller one, whose bands it folds together, so the least direct gap here may be an indirect gap of that smaller cell.", "The transition across r²SCAN's least direct gap is forbidden or nearly so: its Kane energy 2|p|²/m is under 0.01 eV. No transition at that point up to 3.0 eV higher has a mean Kane energy of 1 eV.", "Some polarisation reaches 1 per μm at 2.43 eV, and each has done so by 3.16 eV. But they don't all reach it at once until 4.32 eV.", "Up to 9 eV, the mean ε₂, smoothed by 0.1 eV, has peaks of 0.22 at 3.2 eV, 0.42 at 4.9 eV and 1.5 at 6.0 eV.", "The mean index doesn't rise from 656 nm to 486, where it is 1.57 and 1.45, so it has no Abbe number.", "Sunlight (AM1.5G) offers 7.7 mA/cm² above the band gap of 2.39 eV, of which a film 500 nm thick on a mirror, with no reflection at its front, absorbs 2.6. With only the radiative loss of a perfect absorber with that gap, a film's efficiency would be 5.0%. That is as uncertain as the absorption near the edge.", "The shift exceeds the gap that it corrects, so the strength of the absorption near the edge is uncertain. Where that absorption is strong, the index is uncertain too, even at long wavelengths. In a magnet one shift for all transitions is crude, and those within an ion's own shell, which colour many such crystals, are missing. Its magnetic order, with its orbitals, has less symmetry than the given structure, and so adds to any difference between polarisations. Domains, or warmth, would average that part out.", "The order of its spins splits polarisations that the given structure makes alike, so the spread of the onsets is unsure, and the birefringence may owe something to that order.", "The remaining notes are on the crystal's structure and ground state.", "The spins lie 7.8 Å or more apart and hardly couple, so they would be paramagnetic at all but the lowest temperatures.", "A distortion to a lower symmetry strains the crystal by up to 1.6% and shifts atoms by up to 0.09 Å, which is averaged out in the structure that is given.", "Without a U, the gap in r²SCAN of a compound with moments on an open d shell can be several times too narrow."]}, "run_times": {"this_property": ["HSE06 single point with band energies (40 atoms, 16 k-points, bands at 4 k-points, spin-polarised): 96 s on 32 vCPUs (Intel Xeon).", "r²SCAN single point with independent-particle optics (40 atoms, 63 k-points, 342 bands, k·p interpolation between the k-points, spin-polarised): 7.0 min on 16 vCPUs (Intel Xeon).", "r²SCAN single point with independent-particle optics (40 atoms, 63 k-points, 1 k-point for the optics, 84 empty bands, spin-polarised): 91 s on 16 vCPUs (Intel Xeon).", "Together these used 3.1 vCPU-hours."]}}